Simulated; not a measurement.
{"formula": "NbW3", "space_group": "Fm-3m", "property": "relaxed structure and formation energy", "method": {"name": "r²SCAN", "program": "dft", "known_error": "On alloys and other crystals with few anions or none in our tests, it missed measured formation enthalpies by 0.05 eV per atom and volumes by 1.5% on average. Its competing phases and elements may have used one too. Put on one zero, their energies agreed within 0.13 meV per atom in nine of ten, but about one magnetic run in fifty ended in another state."}, "notes": ["A learned potential took the relaxation's first steps, and DFT finished it. No distortion of lower symmetry was looked for, except any that an order of spins or orbitals brings, so the crystal may be unstable against one.", "The values with spin–orbit coupling rest on a further run, with no atom moved. All the others leave it out.", "The hull is built from a list of measured and predicted phases of these elements, in the same method. Most of those were relaxed by a learned potential and then loosely by DFT, which in a few left the potential's cell as it was.", "In our tests the cohesive energies of 22 transition metals missed by 0.4 eV per atom on average, and a compound carries its elements' errors in proportion.", "The states at the Fermi level are averaged over about 0.1 eV.", "A label such as W1 counts that element's sites, in the structure's order.", "The formation energy is relative to bcc Nb and bcc W.", "Our list of phases has no other structure of this formula, so none was compared."], "structure": {"cell": {"a": 6.39}, "sites": [["Nb", "4a", 0, 0, 0], ["W", "4b", 0.5, 0.5, 0.5], ["W", "8c", 0.25, 0.25, 0.25]], "relaxed_in": "r²SCAN", "before_relaxation": {"source": "a calculated one from the Open Quantum Materials Database", "space_group": "Fm-3m", "cell": {"a": 6.422}, "sites": [["Nb", "4a", 0, 0, 0], ["W", "4b", 0.5, 0.5, 0.5], ["W", "8c", 0.25, 0.25, 0.25]]}}, "values": {"formation_energy_eV_per_atom": -0.062, "energy_above_hull_meV_per_atom": 0, "cohesive_energy_eV_per_atom": 7.65, "band_gap_eV": 0.0, "states_at_fermi_level_per_eV_per_atom": 0.42, "unenhanced_sommerfeld_coefficient_mJ_per_K2_per_mol_of_atoms": 1.0, "density_g_per_cm3": 16.4, "volume_Å3_per_atom": 16.31, "magnetic_order": "none", "formation_energy_with_spin_orbit_eV_per_atom": -0.052, "band_gap_with_spin_orbit_eV": 0.0, "states_at_fermi_level_with_spin_orbit_per_eV_per_atom": 0.43, "dimensions_of_bonding": 3, "is_polar": false, "nearest_neighbours_Å": {"Nb–W": 2.77, "W–W": 2.77}, "neighbours": {"Nb": "14 W (8 at 2.77 and 6 at 3.20 Å)", "W1": "8 W at 2.77 Å and 6 Nb at 3.20 Å", "W2": "10 W (4 at 2.77 and 6 at 3.20 Å) and 4 Nb at 2.77 Å"}, "lowest_mixture_of_other_formulas": [{"formula": "NbW2", "space_group": "I4/mmm", "share_of_atoms": 0.5, "formation_energy_eV_per_atom": -0.06, "structure_is_from": "Alexandria"}, {"formula": "NbW5", "space_group": "Cmmm", "share_of_atoms": 0.5, "formation_energy_eV_per_atom": -0.05, "structure_is_from": "Alexandria"}], "energy_above_that_mixture_meV_per_atom": -7}, "notes_on_the_results": {"notes": ["The relaxed crystal is itself among the listed phases, one built by analogy with a form of TaW₃.", "No lower state came from starting with parallel spins."]}, "run_times": {"relaxation_and_ground_state": ["The learned potential PET-MAD, first guess at the structure, which DFT may not use (4 atoms): 10 s on 4 vCPUs (AMD EPYC).", "r²SCAN single point, 4 runs (4 atoms): from 3 s (8×8×8 k-mesh, light settings) to 6 s (8×8×8 k-mesh, spin-polarised, light settings) on 4 vCPUs, summing to 18 s.", "r²SCAN relaxation, 2 runs (4 atoms, 5 steps): 8 s (8×8×8 k-mesh) and 9 s (15×15×15 k-mesh) on 4 vCPUs (Intel Xeon).", "r²SCAN single point with band energies (4 atoms, 9×9×9 k-mesh, bands at 132 k-points): 10 s on 4 vCPUs (AMD EPYC).", "r²SCAN single point with density of states (4 atoms, 13×13×13 k-mesh): 10 s on 4 vCPUs (Intel Xeon).", "r²SCAN+SOC single point with density of states (4 atoms, 13×13×13 k-mesh): 10 s on 16 vCPUs (AMD EPYC).", "Together these used 7.0 vCPU-minutes."]}}